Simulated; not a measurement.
{"formula": "Ca5Mg4Zn", "space_group": "P4/mmm", "property": "optical response and colour of a metal", "method": {"name": "r²SCAN", "program": "dft", "known_error": "In our tests on 21 metals, its reflectance near 633 nm missed the measured one by 4 percentage points in the median, but by 19 to 28 in copper, TiN and AuAl₂, and in an earlier test by 38 in VN."}, "notes": ["The spectrum is that of independent particles, without local fields or spin–orbit coupling. The free electrons' damping isn't calculated, but taken as 0.1 eV. The transitions between bands are smeared by 0.1 eV, and their lifetimes, which would smooth peaks and dips, are left out.", "A reflectance is a flat surface's at normal incidence, and the colour is that of its mirror reflection in daylight. They and ε are means over polarisations. The film is free-standing and has that mean ε, and the sunlight is AM1.5G. The sphere is far smaller than the wavelength, and a value for a range is a mean over photon energy.", "The lowest plasmon is taken as the first energy at which ε₁ rises through zero with an ε₂ under 2, or under 5 if that zero is sharp. The strongest peak of energy loss can lie far higher. Over 8 eV ε₁ often grazes zero, so the plasmon can be many eV wide, and another zero could have counted. Its energy hasn't been tested against measurement."], "values": {"unscreened_plasma_energy_of_free_electrons_eV": 5.38, "polarisation_of_plasmon_and_onset": "none, as they are those of the mean ε", "lowest_plasmon_eV": 10.14, "interband_onset_eV": null, "reflectance_percent": {"450 nm": 57, "550 nm": 59, "633 nm": 59, "650 nm": 59}, "permittivity_at_633_nm": {"ε1": -6.6, "ε2": 10}, "interband_ε2": {"0.5 eV": 20, "0.75 eV": 6.0, "1 eV": 5.2, "1.25 eV": 10, "1.5 eV": 8.9, "2 eV": 9.7, "3 eV": 5.3, "5 eV": 2.2}, "plasmonic_quality_−ε1/ε2_at_633_nm": 0.65, "colour_CIELAB": {"L*": 82, "a*": 0, "b*": 1, "C*": 1}, "sunlight_absorbed_by_an_opaque_piece_percent": 30, "daylight_through_a_10_nm_film_percent": 41, "width_of_hyperbolic_range_eV": 0.0, "absorption_of_a_small_sphere_in_water_um2_per_um3": {"400 to 700 nm": 34, "700 to 1350 nm": 7.7}, "mean_interband_ε2_from_800_to_2500_nm": 8.5}, "structure": {"cell": {"a": 3.854, "c": 20.084}, "sites": [["Ca", "1a", 0, 0, 0], ["Ca", "2g", 0, 0, 0.2065], ["Ca", "2g", 0, 0, 0.4139], ["Mg", "2h", 0.5, 0.5, 0.1032], ["Mg", "2h", 0.5, 0.5, 0.3095], ["Zn", "1d", 0.5, 0.5, 0.5]], "relaxed_in": "r²SCAN", "starting_structure": "a calculated one from the Alexandria database"}, "ground_state": {"method": "r²SCAN", "program": "dft", "energy_above_hull_meV_per_atom": 26, "magnetic_order": "none"}, "notes_on_the_results": {"notes": ["The free electrons' plasma energy is 5.38 eV (5.3 across c and 5.4 along c). With the transitions between bands, the lowest plasmon lies at 10.14 eV, where the mean ε₁ rises through zero and ε₂, with the free electrons' part, is 0.19.", "Up to 8 eV, the mean ε₂ of the transitions between bands has local peaks of 10 at 1.3 eV and 2.6 at 5.6 eV. It is already over 1 at 0.3 eV, the lowest energy that is looked at, so no onset is given. A clear window, in which it stays under 1 just above the plasmon, is looked for only where the plasmon lies under 5 eV.", "Between 0.5 and 5 eV, a small sphere of it in water absorbs with its most prominent peak at 4.29 eV, where its cross-section for each volume is 170 μm² per μm³ and ε is −2.9 + 2.3i for the polarisation that absorbs most. The sphere's plasmon needs ε₁ near −3.5 and a small ε₂."]}, "run_times": {"this_property": ["r²SCAN single point with independent-particle optics (10 atoms, 256 k-points, 128-point k-mesh for the optics, 162 bands, k·p interpolation between the k-points): 87 s on 4 vCPUs (AMD EPYC)."]}}